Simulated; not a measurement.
{"formula": "ZnGeO3", "space_group": "R-3", "property": "Bader charges", "method": {"name": "r²SCAN, with Bader's analysis of the density", "program": "our DFT code", "known_error": "In our tests on over 100 crystals, our DFT code's and VASP's mean charges of an element differed by 0.01 e in the median, and by about 0.3 e at most, in perchlorates, where our DFT code's match a calculation with all the electrons."}, "notes": ["A Bader charge is not an oxidation state: in a salt it's usually smaller, and in an alloy it also counts how the atoms share the space.", "Our own script averages the atoms' charges, and gives any maximum of the density on a bond between two like atoms of a non-metal or metalloid to those atoms.", "The remaining notes are on the crystal's structure and ground state.", "The gap in r²SCAN is typically 20 to 30% too narrow, by our tests."], "caution": "The crystal's structure or ground state is in some doubt; see the notes after the results.", "structure": {"cell": {"a": 4.966, "c": 13.853}, "sites": [["Zn", "6c", 0, 0, 0.1326], ["Ge", "6c", 0, 0, 0.3437], ["O", "18f", 0.015, 0.3766, 0.9237]], "relaxed_in": "r²SCAN", "starting_structure": "a calculated one from the Materials Project"}, "values": {"mean_charges_e": {"Zn": 1.39, "Ge": 2.52, "O": -1.3}, "mean_basin_volumes_Å3": {"Zn": 9.0, "Ge": 6.1, "O": 11.4}}, "ground_state": {"method": "r²SCAN", "program": "our DFT code", "energy_above_hull_meV_per_atom": 16, "magnetic_order": "none"}, "notes_on_the_results": {"notes": ["The remaining notes are on the crystal's structure and ground state.", "Learned potentials relaxed some other structures of this formula and put them higher, and DFT didn't calculate them, so one may still be lower."]}, "run_times": {"this_property": ["Our DFT code, r²SCAN single point with Bader charges (10 atoms, 432 k-points): 10 s on 4 vCPUs (AMD EPYC)."]}}